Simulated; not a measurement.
{"formula": "Cu15Zn4Si", "space_group": "P4/mmm", "property": "Bader charges", "method": {"name": "r²SCAN, with Bader's analysis of the density", "program": "our DFT code", "known_error": "In our tests on over 100 crystals, our DFT code's and VASP's mean charges of an element differed by 0.01 e in the median, and by about 0.3 e at most, in perchlorates, where our DFT code's match a calculation with all the electrons."}, "notes": ["Sites are numbered by element in the order of the structure's list, and are given only where an element's atoms differ by 0.05 e or more.", "A Bader charge is not an oxidation state: in a salt it's usually smaller, and in an alloy it also counts how the atoms share the space.", "Our own script averages the atoms' charges, and gives any maximum of the density on a bond between two like atoms of a non-metal or metalloid to those atoms.", "Electrons between the atoms, as in an electride, count as an atom's unless the density has a maximum there."], "values": {"mean_charges_e": {"Cu": -0.06, "Zn": 0.23, "Si": 0.04}, "charges_of_unlike_sites_e": {"Cu1": -0.01, "Cu2": -0.08, "Cu3": -0.08, "Cu4": -0.08, "Cu5": -0.05, "Cu6": -0.08}, "mean_basin_volumes_Å3": {"Cu": 11.8, "Zn": 11.7, "Si": 13.2}}, "structure": {"cell": {"a": 3.63, "c": 17.976}, "sites": [["Cu", "1a", 0, 0, 0], ["Cu", "2e", 0, 0.5, 0.5], ["Cu", "2g", 0, 0, 0.1983], ["Cu", "2g", 0, 0, 0.3995], ["Cu", "4i", 0, 0.5, 0.0968], ["Cu", "4i", 0, 0.5, 0.2991], ["Zn", "2h", 0.5, 0.5, 0.1989], ["Zn", "2h", 0.5, 0.5, 0.3996], ["Si", "1c", 0.5, 0.5, 0]], "relaxed_in": "r²SCAN", "starting_structure": "a calculated one from the Alexandria database"}, "ground_state": {"method": "r²SCAN", "program": "our DFT code", "energy_above_hull_meV_per_atom": 8, "magnetic_order": "none"}, "run_times": {"this_property": ["Our DFT code, r²SCAN single point with Bader charges (20 atoms, 900 k-points): 30 s on 16 vCPUs (AMD EPYC)."]}}